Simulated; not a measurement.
{"formula": "Bi3GaS6", "space_group": "Cmc2_1", "property": "point defect", "of": {"defect": "S on Ga's site"}, "method": {"name": "HSE06 supercell at one k-point, with the atoms held where r²SCAN+rVV10 left them after a search in PBEsol, and corrected for its size", "program": "VASP 6.6.1, with our DFT code for the band gap and the permittivities, and pydefect 0.10.1 for the correction"}, "notes": ["Charges from +3 to −1 were calculated, in a supercell of 60 atoms whose images lie 10.9 Å apart. There, at one mean-value k-point, away from Γ, VASP relaxed 21 defect structures with PBEsol, and then, with r²SCAN+rVV10, the best at each charge that the defect held. A relaxation stops, often at its first step in the second functional, once it is predicted to gain under 4 meV more in the first or 8 meV in the second, and that gain is counted. One that runs out of steps may have up to 50 meV left. The size correction (after Kumagai and Oba) uses a static permittivity of 40 to 90 by axis.", "Only the nearest neighbours are listed, so longer bonds may be left out.", "The remaining notes are on the crystal's structure and ground state.", "Without spin–orbit coupling, the gap in r²SCAN+rVV10 of a compound of Pb, Bi or Po can be far wider than the real one, as it is in PbTe and Bi₂Te₃.", "With spin–orbit coupling a gap in r²SCAN+rVV10 is usually too narrow, so it needn't be nearer the real one than the gap without."], "structure": {"cell": {"a": 10.984, "b": 13.597, "c": 6.538}, "sites": [["Bi", "4a", 0, 0.1019, 0], ["Bi", "8b", 0.1861, 0.3959, 0.0706], ["Ga", "4a", 0, 0.3022, 0.6146], ["S", "4a", 0, 0.2798, 0.2744], ["S", "4a", 0, 0.4553, 0.7572], ["S", "8b", 0.1608, 0.028, 0.2877], ["S", "8b", 0.1639, 0.2353, 0.7826]], "relaxed_in": "r²SCAN+rVV10", "starting_structure": "a calculated one from the Alexandria database"}, "values": {"host_band_gap_eV": 2.14, "stable_charges": [3, 1, -1], "transition_levels": [{"charges": "+3/+1", "above_valence_band_eV": 1.09, "below_conduction_band_eV": 1.05}, {"charges": "+1/-1", "above_valence_band_eV": 1.09, "below_conduction_band_eV": 1.05}]}, "ground_state": {"method": "r²SCAN+rVV10", "program": "our DFT code", "energy_above_hull_meV_per_atom": 34, "magnetic_order": "none"}, "notes_on_the_results": {"notes": ["VASP then ran HSE06 on six of the defect's structures and on the perfect cell, with the atoms held. Those are the states that were stable in r²SCAN or might become so, and the hybrid hasn't tested any other charge. The valence-band top is the perfect cell's highest level, moved by r²SCAN's step from its k-point to the true top, and the gap of 2.1 eV is HSE06's by our DFT code. These values leave out spin–orbit coupling, which narrows the ground state's gap by 0.51 eV.", "As the Fermi level rises through the gap, the defect's charge goes from +3 to +1, then −1. (+3/+1) lies 1.09 eV above the valence-band top and 1.05 eV below the conduction-band bottom. It takes more than one electron at once (negative U), and there the charge +2 lies 0.51 eV higher. (+1/−1) lies 1.09 eV above the valence-band top and 1.05 eV below the conduction-band bottom. It takes more than one electron at once (negative U), and there the charge 0 lies 0.25 eV higher.", "Counting from the valence-band top, the study from r²SCAN+rVV10's energies, in the same gap, has (+3/+1) at 0.97 eV; (+1/−1) at 1.09 eV.", "At a charge of +3, it has 3 S at 2.02 to 2.12 Å, where Ga had 4 S at 2.24 to 2.30 Å (of which 1 S is now 3.25 Å away), and lies 1.0 Å off the site, and one S atom has moved 1.8 Å off its site, and two S have formed a bond of 2.02 Å. At a charge of +1, it has 3 S at 2.03 to 2.09 Å, where Ga had 4 S at 2.24 to 2.30 Å (of which 1 S is now 3.67 Å away), and lies 1.3 Å off the site. At a charge of −1, it has 2 S at 2.07 Å, where Ga had 4 S at 2.24 to 2.30 Å (of which 2 S are now 2.89 to 3.24 Å away), and lies 1.1 Å off the site."], "on_the_method": {"known_error": "This sort of defect wasn't checked systematically, but donors' levels deeper than 0.1 eV were 0.3 eV from measured ones on average, and anion vacancies' 0.5 eV."}}, "run_times": {"this_property": ["Our DFT code, r²SCAN single point, 2 runs (20 atoms): 16 s (24 k-points) and 53 s (90 k-points) on 4 vCPUs (AMD EPYC).", "Our DFT code, r²SCAN single point with band energies, 2 runs (20 atoms, 24 k-points): 20 s (bands at 36 k-points) and 21 s (bands at 50 k-points) on 16 vCPUs (AMD EPYC).", "Our DFT code, r²SCAN single point with band energies (20 atoms, 24 k-points, bands at 7 k-points): 23 s on 4 vCPUs (AMD EPYC).", "Our DFT code, HSE06 single point with band energies (20 atoms, 36 k-points, bands at 6 k-points): 2.6 min on 32 vCPUs (Intel Xeon).", "Our DFT code, r²SCAN single point with band energies (20 atoms, 54 k-points, bands at 4 k-points): 37 s on 4 vCPUs (Intel Xeon).", "Our DFT code, r²SCAN DFPT Γ-point phonons, permittivity and Born charges with their ground state (20 atoms, 36 k-points, further k-points of its own for the field's response): 2.5 min on 16 vCPUs (Intel Xeon).", "Our DFT code, r²SCAN DFPT Γ-point phonons with their ground state (20 atoms, 120 k-points): 8.0 min on 16 vCPUs (Intel Xeon).", "pydefect, finite-size charge corrections, 30 runs: 1 to 3 s each on 4 vCPUs, summing to 61 s.", "Its runs, timed or not, include those on the perfect crystal, and the semilocal search for the defect's structures."]}}